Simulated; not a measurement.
{"formula": "AuNp2I8", "space_group": "P-1", "property": "relaxed structure and formation energy", "method": {"name": "r²SCAN+rVV10", "program": "dft", "known_error": "On compounds of Pa to Cm in our tests, with or without rVV10, it missed over 50 measured formation enthalpies by 0.07 to 0.08 eV per atom and 147 volumes by 2.2% on average. Its competing phases and elements may have used any of our builds."}, "notes": ["A learned potential took the relaxation's first steps, and DFT finished it. No distortion of lower symmetry was looked for, except any that an order of spins or orbitals brings, so the crystal may be unstable against one.", "In our tests the cohesive energies of 22 transition metals missed by 0.4 eV per atom on average, and a compound carries its elements' errors in proportion.", "In our tests the cohesive energies of Th to Cm missed by up to 1 eV per atom.", "A label such as I1 counts that element's sites, in the structure's order.", "The formation energy is relative to fcc Au, α-Np and solid I₂.", "A partly filled 5f shell has several states in r²SCAN, and a calculation can end in one that is up to 0.1 eV per atom above the lowest, with another gap and another ranking of the magnetic orders.", "The moments on neptunium are the spins alone, without the orbital moment, which opposes the spin and is usually as large or larger. The real moments on neptunium, and their order, may be quite different, or they may vanish.", "Neptunium has no stable isotope, so this crystal is radioactive.", "Without a U, r²SCAN+rVV10 can turn an insulating oxide or halide with moments into a metal.", "r²SCAN+rVV10 can give a metal moments that are too large, or that the real one lacks, and can choose the wrong order."], "caution": "Some of these results are doubtful; see the notes after them.", "values": {"formation_energy_eV_per_atom": -0.992, "energy_above_hull_meV_per_atom": 57, "cohesive_energy_eV_per_atom": 3.29, "band_gap_eV": 0.0, "states_at_fermi_level_per_eV_per_atom": 0.16, "unenhanced_sommerfeld_coefficient_mJ_per_K2_per_mol_of_atoms": 0.38, "density_g_per_cm3": 6.11, "volume_Å3_per_atom": 41.69, "magnetic_order": "ferromagnetic", "kind_of_order_is_decided_in_this_method": false, "net_moment_μB_per_formula_unit": 7.0, "formation_energy_with_spin_orbit_eV_per_atom": -0.954, "band_gap_with_spin_orbit_eV": 0.0, "states_at_fermi_level_with_spin_orbit_per_eV_per_atom": 0.22, "dimensions_of_bonding": 2, "is_polar": false, "nearest_neighbours_Å": {"Au–I": 2.58, "Np–I": 2.91}, "neighbours": {"Au": "2 I at 2.58 Å (180° apart) and 2 Np at 3.55 Å [2 more I at 3.66 Å]", "Np": "6 I at 2.91 to 3.14 Å and 1 Au at 3.55 Å [NpI₆ octahedron, angles 84 to 100°]", "I1": "2 Np at 3.08 and 3.14 Å (95° apart)", "I2": "1 Np at 2.91 Å", "I3": "1 Au at 2.58 Å and 1 Np at 3.08 Å", "I4": "2 Np at 3.07 and 3.12 Å (95° apart)"}, "lowest_mixture_of_other_formulas": [{"formula": "NpI3", "space_group": "Cmcm", "share_of_atoms": 0.727, "formation_energy_eV_per_atom": -1.425, "structure_is_from": "the Materials Project"}, {"formula": "AuI3", "space_group": "P2_1/c", "share_of_atoms": 0.242, "formation_energy_eV_per_atom": -0.049, "structure_is_by_analogy": true}, {"formula": "Au", "share_of_atoms": 0.03}], "energy_above_that_mixture_meV_per_atom": 57}, "structure": {"cell": {"a": 7.653, "b": 7.455, "c": 9.609, "alpha": 104.16, "beta": 105.58, "gamma": 110.47}, "sites": [["Au", "1a", 0, 0, 0], ["Np", "2i", 0.1781, 0.9304, 0.3549], ["I", "2i", 0.0502, 0.8037, 0.6138], ["I", "2i", 0.1776, 0.4381, 0.8802], ["I", "2i", 0.3762, 0.0997, 0.1458], ["I", "2i", 0.4388, 0.6977, 0.3745]], "relaxed_in": "r²SCAN+rVV10", "before_relaxation": {"source": "a guess, made by putting other elements into another crystal's structure, and relaxing or resizing it with learned potentials", "space_group": "P-1", "cell": {"a": 7.799, "b": 8.528, "c": 9.659, "alpha": 90.31, "beta": 102.66, "gamma": 114.79}, "sites": [["Au", "1a", 0, 0, 0], ["Np", "2i", 0.1871, 0.944, 0.369], ["I", "2i", 0.0396, 0.8301, 0.6451], ["I", "2i", 0.1263, 0.3736, 0.798], ["I", "2i", 0.3661, 0.1089, 0.1202], ["I", "2i", 0.4461, 0.7483, 0.4352]]}}, "notes_on_the_results": {"notes": ["The values with spin–orbit coupling rest on a further run, with no atom moved and the spins started along c. All the others leave it out. With Pa to Cm we haven't tested the coupling's effect on the formation energy against measurement, and it can differ much between functionals and between programs. The coupling's change in the states at the Fermi level is only rough, above all near a band's edge, since its tetrahedra aren't corrected for the bands' curvature.", "The hull is built from a list of measured and predicted phases of these elements, in the same method. Most of those were relaxed by a learned potential and then loosely by DFT, which in a few left the potential's cell as it was. Where a further search of such a phase's structure and magnetic order ended lower and lowers the hull, that result counts.", "The states at the Fermi level are averaged over about 0.1 eV. Its bands overlap so little that this average may be what gives it most of them, so they and the Sommerfeld coefficient are only rough.", "The crystal's relaxation moved far from the starting structure.", "Through its 6 I, Np shares edges with 2 Np. That count leaves out Au.", "The strongest bonds, judged by their lengths, form layers, and the shortest contact between those is I–I at 4.03 Å.", "The magnetic order is undecided, since the lowest states are too close to rank with confidence.", "The magnetic order is in doubt, since the runs that ranked the orders may have filled the orbitals differently.", "Any gap is under 0.05 eV, as the valence and conduction bands touch or nearly do. They are at most 0.04 eV apart. r²SCAN puts the filled 5f levels of neptunium too high and the empty ones too low, which can close a gap, and then makes its magnetic order unreliable.", "With spin–orbit coupling any gap is at most 0.04 eV."]}, "run_times": {"relaxation_and_ground_state": ["The learned potential PET-OMat, first guess at the structure, which DFT may not use (11 atoms): 12 s on 4 vCPUs (Intel Xeon).", "r²SCAN+rVV10 single point, 29 runs (spin-polarised): from 2.0 min (11 atoms, 72 k-points, light settings) to 20 min (22 atoms, 30 k-points, light settings) on 16 vCPUs, summing to 5.2 h.", "r²SCAN+rVV10 single point, 2 runs (22 atoms, spin-polarised): 13 min (60 k-points) and 15 min (40 k-points, light settings) on 32 vCPUs (Intel Xeon).", "r²SCAN+rVV10 relaxation, with its SCF unconverged, 4 runs (spin-polarised): from 2.6 min (11 atoms, 48 k-points) to 16 min (22 atoms, 60 k-points) on 16 vCPUs, summing to 35 min.", "r²SCAN+rVV10 relaxation, 5 runs (spin-polarised): from 6.4 min (11 atoms, 210 k-points, 2 steps) to 41 min (11 atoms, 48 k-points, 17 steps) on 32 vCPUs, summing to 2.0 h.", "r²SCAN+rVV10 relaxation, 3 runs (spin-polarised): from 7.0 min (11 atoms, 100 k-points, 2 steps) to 12 min (11 atoms, 48 k-points, 2 steps) on 16 vCPUs (Intel Xeon), summing to 28 min.", "r²SCAN+rVV10 single point, with its SCF unconverged, 2 runs (spin-polarised, light settings): 6.2 min (22 atoms, 40 k-points) and 9.2 min (11 atoms, 72 k-points) on 16 vCPUs.", "r²SCAN+rVV10 single point with band energies, with its SCF unconverged, 5 runs (11 atoms, 210 k-points, spin-polarised): from 10 min (bands at 37 k-points) to 14 min (bands at 15 k-points) on 16 vCPUs (Intel Xeon), summing to 60 min.", "r²SCAN+rVV10 single point with band energies, 5 runs (11 atoms, 210 k-points, spin-polarised): from 9.4 min (bands at 15 k-points) to 12 min (bands at 37 k-points) on 16 vCPUs (Intel Xeon), summing to 54 min.", "r²SCAN+rVV10 single point with density of states (11 atoms, 48 k-points, 384-point k-mesh for the density of states, spin-polarised): 11 min on 16 vCPUs (Intel Xeon).", "r²SCAN+rVV10+SOC single point with density of states (11 atoms, 48 k-points, 384-point k-mesh for the density of states): 45 min on 16 vCPUs (AMD EPYC).", "r²SCAN+rVV10+SOC single point with band energies (11 atoms, 48 k-points, bands at 18 k-points): 21 min on 16 vCPUs (Intel Xeon).", "Together these used 234 vCPU-hours."]}}